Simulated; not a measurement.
{"material": "amorphous SiO₂/largely crystalline HfO₂ with an oxide layer of 75% V and 25% Ge", "family": "dipole layers between amorphous silica and largely crystalline hafnia", "design": {"dopant": "Ge", "codopant": "V", "share": 75}, "added_cations_1e14_per_cm2": {"Ge": 1.81, "V": 5.44}, "method": "Learned potentials made this structure. NEP89 quenched the two films, and PET-MAD relaxed them, and then, with every mass set to 25 u, melted the middle of the stack at 5000 K, held it at 3200 K for 4.5 ps, cooled it to 1400 K in 9 ps and then to 100 K, and relaxed it. r²SCAN at 500 eV (PAW, Γ point, dipole correction) then relaxed it for up to 12 steps, towards 0.12 eV/Å. Atoms tagged 0 stayed where the potentials put them, and those tagged 2 moved as one body. The undoped stacks' and crystalline oxides' values were calculated beforehand in the DFT code, with the same PAW files. A threshold shift is the vacuum step of a blank, which is the same stack with a layer of HfO₂, less this stack's.", "check_against_measurements": "This method missed its check: for six elements, differences between mean shifts were 0.32 V off, where 0.25 was allowed and predicting no change gives 0.44. That supports a large change's direction, and not its size. The other quantities are unchecked. No measured shift was compared for Ge. No measured shift was compared for V.", "limits": "There is no silicon channel, gate metal or fixed charge, and the layer was put at the interface by hand. The potentials have no explicit long-range electrostatics. PET-MAD's energies favour large dipoles more than r²SCAN's do, so it probably exaggerates differences between layers. The slab's free faces can set its gap. The melt's height is fixed by an assumed volume for each oxide, which the added thickness mostly repeats.", "note": "This is one small glass. Its step scatters from glass to glass by 0.6 to 1.2 V, depending on the layer, so only the mean of many is a prediction. A state's shares are as the DFT code divides it among the atoms, and another division would give other shares.", "zero_of_the_shifts": "The blank only adds HfO₂ to HfO₂, which should shift nothing, yet its vacuum step lies 0.26 ± 0.05 V from that of the stack with no layer, for an unknown cause. So the zero of these shifts is unsure by about that much, and those from the blank were mostly more negative than the measured ones.", "threshold_shift_of_all_cells_V": {"mean": -0.283, "standard_error": 0.065, "cells": 126, "mean_from_the_stack_with_no_layer": -0.012}, "r2SCAN": {"vacuum_step_hafnia_less_silica_eV": -0.771, "slab_gap_eV": 1.692, "highest_filled_state_shares": {"O": 0.95, "Si": 0.0, "Hf": 0.05, "V": 0.0, "Ge": 0.0}, "lowest_empty_state_shares": {"O": 0.24, "Si": 0.01, "Hf": 0.01, "V": 0.74, "Ge": 0.0}, "threshold_shift_V": -0.644, "largest_force_left_eV_per_angstrom": 0.08, "dopants": {"Ge": {"effective_coordination_number": 4.96, "oxygen_bond_angstrom": 1.838, "share_of_its_oxygens_on_Si": 0.1, "share_of_its_oxygens_on_Hf": 0.8}, "V": {"effective_coordination_number": 3.77, "oxygen_bond_angstrom": 1.71, "share_of_its_oxygens_on_Si": 0.22, "share_of_its_oxygens_on_Hf": 0.65}}, "Si_O_Si_bridges": 44, "oxygens_on_one_Si": 8, "O_O_bonds": 0}, "structure_from_the_learned_potentials": {"cell_angstrom": [10.5, 10.5, 30.0], "elements": "O O O O O Si Si O Si Si Si O Si Si O O O Si O Si Si O O Si Si Si O O O O O Si O O O O O O O O Si O O O Si O O O O O O O O Si O O O Si Si O Si Si Si O Si O Si O O O O O Hf O O O Hf O Hf O O O O O O O Hf O O O Hf Hf O O O O Hf O O O O O O Hf Hf O Hf O Hf O O Hf O O Hf Hf O O Hf O Hf O Hf O Hf O Hf O O Hf O Hf O O Hf O O O O O O O Hf Hf V O O O O O O O O V Ge O O O V V O O O V Ge O O V O O O", "tags": "101011000000111100101101001100010011001110100001010111001011010010110110211222221212112212212221212111111112222111222112211211122212121221211211111111111111111111111111111", "positions_angstrom": [[9.633, 7.432, 10.509], [6.463, 9.793, 5.356], [8.231, 6.011, 12.282], [7.145, 3.904, 5.736], [6.604, 7.984, 12.249], [9.395, 0.766, 9.146], [5.062, 9.721, 6.194], [4.737, 3.018, 6.28], [2.286, 0.317, 6.273], [1.471, 7.931, 7.542], [6.609, 5.971, 8.629], [3.157, 4.156, 8.01], [1.841, 5.352, 12.06], [9.466, 5.99, 11.257], [1.273, 8.109, 9.129], [1.964, 3.87, 12.774], [5.326, 6.929, 8.254], [5.747, 4.28, 6.471], [2.528, 6.676, 12.734], [3.699, 2.698, 7.469], [0.266, 8.588, 10.292], [3.893, 8.591, 11.697], [3.79, 0.089, 5.637], [0.985, 2.878, 13.653], [8.681, 3.822, 6.304], [6.807, 9.943, 8.623], [10.054, 10.006, 9.93], [5.717, 0.454, 14.623], [4.597, 8.189, 6.084], [6.177, 4.528, 8.022], [0.676, 4.201, 8.648], [3.872, 1.823, 10.14], [8.748, 3.639, 7.924], [8.982, 10.395, 5.416], [0.269, 5.675, 12.122], [6.649, 6.081, 10.241], [1.889, 9.407, 6.985], [8.011, 6.479, 7.908], [9.77, 2.19, 9.84], [7.756, 0.632, 9.197], [2.158, 4.083, 9.32], [4.516, 2.015, 8.688], [4.858, 2.4, 11.317], [9.978, 0.842, 7.633], [9.97, 1.032, 6.017], [5.452, 10.163, 7.733], [8.366, 7.775, 5.593], [2.452, 2.637, 10.068], [2.732, 6.909, 7.29], [1.177, 8.711, 11.614], [0.962, 0.732, 5.409], [5.082, 1.769, 17.32], [3.767, 0.214, 10.306], [2.478, 8.318, 12.5], [9.45, 2.54, 5.657], [2.49, 1.681, 7.147], [5.729, 10.495, 12.06], [7.912, 9.303, 5.934], [4.844, 9.666, 10.931], [6.04, 9.228, 9.898], [9.066, 6.73, 6.648], [6.735, 6.438, 11.828], [4.341, 6.862, 6.945], [4.889, 5.607, 6.04], [1.926, 0.003, 14.846], [9.337, 5.275, 5.966], [9.728, 3.681, 9.187], [2.292, 9.224, 13.848], [0.046, 7.358, 6.978], [2.345, 5.192, 10.502], [9.198, 4.775, 10.228], [7.828, 9.237, 7.568], [9.576, 9.391, 23.104], [9.469, 5.936, 20.978], [6.914, 2.682, 20.48], [0.189, 0.641, 22.825], [6.908, 7.641, 24.195], [5.756, 2.391, 24.635], [4.317, 2.389, 23.115], [2.948, 9.383, 24.577], [6.881, 5.81, 20.585], [0.504, 5.892, 24.641], [6.719, 4.296, 18.407], [5.757, 5.894, 24.635], [4.768, 3.064, 13.998], [6.367, 8.127, 19.661], [6.909, 4.142, 24.201], [2.947, 5.886, 24.588], [3.843, 7.46, 19.058], [0.19, 4.139, 22.828], [9.574, 2.391, 23.107], [4.864, 9.392, 19.161], [2.911, 0.64, 22.63], [5.437, 4.139, 22.819], [2.948, 2.382, 24.594], [0.35, 0.134, 18.637], [9.575, 5.891, 23.103], [4.235, 4.394, 18.959], [0.505, 2.388, 24.644], [5.484, 9.508, 17.149], [4.234, 2.625, 20.837], [8.222, 9.377, 16.751], [8.8, 9.48, 20.826], [9.589, 0.364, 16.862], [8.145, 4.259, 20.455], [3.203, 0.267, 15.798], [6.805, 9.528, 13.459], [5.438, 7.637, 22.809], [4.32, 5.887, 23.114], [2.914, 7.627, 22.629], [8.196, 2.395, 24.573], [8.104, 7.602, 20.474], [6.349, 8.317, 14.983], [1.546, 8.716, 20.463], [1.657, 7.636, 24.214], [1.655, 4.136, 24.22], [8.164, 4.141, 22.616], [9.673, 4.152, 19.108], [2.962, 4.191, 20.533], [8.164, 0.645, 22.615], [6.905, 0.642, 24.198], [1.787, 6.058, 20.319], [10.468, 2.216, 19.267], [8.196, 9.392, 24.565], [0.155, 6.112, 19.069], [0.172, 2.306, 17.19], [7.83, 0.762, 20.445], [2.912, 4.129, 22.636], [0.506, 9.389, 24.642], [4.321, 9.388, 23.107], [8.958, 4.334, 16.487], [1.657, 0.637, 24.216], [1.018, 7.858, 18.065], [0.192, 7.642, 22.82], [5.394, 2.62, 19.138], [5.757, 9.391, 24.628], [8.196, 5.895, 24.567], [2.986, 9.95, 18.496], [8.166, 7.639, 22.613], [9.013, 7.156, 18.785], [4.166, 6.007, 21.045], [5.435, 0.641, 22.813], [7.071, 5.126, 16.57], [5.387, 6.115, 19.247], [1.468, 9.28, 18.848], [5.953, 0.517, 19.697], [8.1, 6.809, 16.009], [4.075, 9.047, 21.015], [0.91, 5.104, 17.415], [8.639, 10.292, 13.31], [7.248, 2.009, 13.073], [1.54, 1.444, 14.12], [8.753, 1.508, 15.368], [8.693, 1.518, 13.651], [4.892, 0.406, 16.223], [0.717, 3.828, 14.959], [1.62, 2.972, 19.86], [10.021, 2.529, 12.988], [7.095, 8.095, 16.477], [0.057, 3.938, 16.546], [0.606, 10.197, 15.757], [8.621, 1.172, 18.629], [9.363, 2.276, 20.964], [4.993, 1.64, 12.936], [2.976, 7.523, 20.722], [6.158, 6.805, 17.456], [7.2, 4.219, 14.645], [5.658, 4.55, 14.14], [3.596, 0.946, 12.99], [5.181, 5.283, 15.566], [5.659, 5.538, 12.67]]}, "structure_after_r2SCAN": {"cell_angstrom": [10.5, 10.5, 30.0], "elements": "O O O O O Si Si O Si Si Si O Si Si O O O Si O Si Si O O Si Si Si O O O O O Si O O O O O O O O Si O O O Si O O O O O O O O Si O O O Si Si O Si Si Si O Si O Si O O O O O Hf O O O Hf O Hf O O O O O O O Hf O O O Hf Hf O O O O Hf O O O O O O Hf Hf O Hf O Hf O O Hf O O Hf Hf O O Hf O Hf O Hf O Hf O Hf O O Hf O Hf O O Hf O O O O O O O Hf Hf V O O O O O O O O V Ge O O O V V O O O V Ge O O V O O O", "tags": "101011000000111100101101001100010011001110100001010111001011010010110110211222221212112212212221212111111112222111222112211211122212121221211211111111111111111111111111111", "positions_angstrom": [[9.736, 7.437, 10.578], [6.463, 9.793, 5.356], [8.312, 6.011, 12.283], [7.145, 3.904, 5.736], [6.767, 8.046, 12.17], [9.408, 0.761, 9.152], [5.062, 9.721, 6.194], [4.737, 3.018, 6.28], [2.286, 0.317, 6.273], [1.471, 7.931, 7.542], [6.609, 5.971, 8.629], [3.157, 4.156, 8.01], [1.945, 5.362, 12.021], [9.559, 5.974, 11.278], [1.3, 8.119, 9.126], [2.179, 3.879, 12.694], [5.326, 6.929, 8.254], [5.747, 4.28, 6.471], [2.612, 6.693, 12.688], [3.699, 2.698, 7.469], [0.335, 8.61, 10.314], [4.016, 8.597, 11.697], [3.79, 0.089, 5.637], [1.236, 2.893, 13.613], [8.681, 3.822, 6.304], [6.807, 9.943, 8.623], [10.085, 10.008, 9.938], [6.012, 0.482, 14.558], [4.597, 8.189, 6.084], [6.177, 4.528, 8.022], [0.676, 4.201, 8.648], [3.92, 1.857, 10.164], [8.748, 3.639, 7.924], [8.982, 10.395, 5.416], [0.359, 5.605, 12.13], [6.69, 6.084, 10.238], [1.889, 9.407, 6.985], [8.011, 6.479, 7.908], [9.777, 2.189, 9.84], [7.77, 0.622, 9.203], [2.164, 4.088, 9.313], [4.516, 2.015, 8.688], [4.951, 2.437, 11.301], [9.978, 0.842, 7.633], [9.97, 1.032, 6.017], [5.452, 10.163, 7.733], [8.366, 7.775, 5.593], [2.49, 2.66, 10.086], [2.732, 6.909, 7.29], [1.297, 8.766, 11.599], [0.962, 0.732, 5.409], [5.421, 1.781, 17.254], [3.832, 0.252, 10.37], [2.594, 8.333, 12.478], [9.45, 2.54, 5.657], [2.49, 1.681, 7.147], [5.902, 10.538, 11.99], [7.912, 9.303, 5.934], [4.932, 9.696, 10.944], [6.06, 9.203, 9.873], [9.066, 6.73, 6.648], [6.835, 6.482, 11.812], [4.341, 6.862, 6.945], [4.889, 5.607, 6.04], [2.202, 0.028, 14.814], [9.337, 5.275, 5.966], [9.732, 3.68, 9.187], [2.474, 9.23, 13.826], [0.046, 7.358, 6.978], [2.381, 5.239, 10.442], [9.237, 4.788, 10.229], [7.828, 9.237, 7.568], [10.019, 9.437, 23.04], [9.912, 5.98, 20.905], [7.344, 2.742, 20.39], [0.632, 0.688, 22.761], [7.35, 7.687, 24.131], [6.199, 2.437, 24.571], [4.76, 2.436, 23.051], [3.391, 9.429, 24.513], [7.328, 5.846, 20.482], [0.947, 5.938, 24.576], [7.104, 4.339, 18.282], [6.2, 5.941, 24.571], [5.026, 3.09, 13.994], [6.808, 8.166, 19.553], [7.351, 4.188, 24.136], [3.39, 5.932, 24.524], [4.271, 7.506, 18.992], [0.632, 4.186, 22.764], [10.016, 2.438, 23.043], [5.297, 9.436, 19.091], [3.354, 0.686, 22.566], [5.879, 4.186, 22.755], [3.391, 2.428, 24.53], [0.767, 0.197, 18.576], [10.018, 5.938, 23.039], [4.653, 4.435, 18.893], [0.947, 2.435, 24.58], [5.833, 9.527, 17.053], [4.664, 2.671, 20.76], [8.577, 9.428, 16.744], [9.222, 9.53, 20.755], [9.916, 0.431, 16.838], [8.593, 4.301, 20.407], [3.507, 0.284, 15.729], [7.069, 9.6, 13.357], [5.881, 7.684, 22.745], [4.762, 5.934, 23.05], [3.357, 7.674, 22.565], [8.638, 2.441, 24.508], [8.529, 7.654, 20.402], [6.763, 8.376, 14.889], [1.995, 8.782, 20.41], [2.099, 7.683, 24.15], [2.098, 4.182, 24.156], [8.607, 4.187, 22.552], [10.091, 4.191, 19.024], [3.401, 4.242, 20.476], [8.607, 0.692, 22.551], [7.348, 0.688, 24.134], [2.227, 6.116, 20.255], [10.904, 2.265, 19.21], [8.638, 9.438, 24.501], [0.591, 6.165, 19.013], [0.533, 2.363, 17.122], [8.249, 0.81, 20.404], [3.355, 4.175, 22.572], [0.948, 9.435, 24.578], [4.764, 9.434, 23.042], [9.316, 4.38, 16.397], [2.1, 0.684, 24.152], [1.473, 7.908, 18.027], [0.635, 7.688, 22.756], [5.812, 2.659, 19.062], [6.199, 9.437, 24.564], [8.639, 5.941, 24.503], [3.412, 10.009, 18.446], [8.609, 7.685, 22.549], [9.469, 7.226, 18.728], [4.616, 6.054, 20.976], [5.877, 0.688, 22.749], [7.445, 5.186, 16.478], [5.807, 6.149, 19.172], [1.89, 9.346, 18.794], [6.383, 0.562, 19.632], [8.5, 6.864, 15.942], [4.531, 9.09, 20.948], [1.301, 5.178, 17.33], [8.912, 10.346, 13.202], [7.472, 2.034, 13.025], [1.774, 1.45, 14.066], [9.028, 1.522, 15.314], [8.936, 1.557, 13.601], [5.197, 0.423, 16.163], [1.059, 3.86, 14.915], [2.047, 3.059, 19.763], [10.263, 2.572, 12.958], [7.478, 8.144, 16.403], [0.42, 4.001, 16.506], [0.914, 10.225, 15.755], [9.026, 1.224, 18.586], [9.798, 2.322, 20.897], [5.222, 1.677, 12.912], [3.417, 7.58, 20.656], [6.537, 6.86, 17.358], [7.47, 4.302, 14.545], [5.884, 4.595, 14.142], [3.85, 0.945, 13.068], [5.472, 5.294, 15.596], [5.76, 5.633, 12.712]]}, "run_times": ["melt and quench of 2 cells with the learned potential PET-MAD, 64 runs (171 atoms): 2,425 to 5,981 s each on 4 vCPUs (AMD EPYC, Intel Xeon).", "r²SCAN relaxation, 128 runs (171 atoms): 120 to 1,253 s each on 16 vCPUs (AMD EPYC, Intel Xeon).", "HSE06 single point, 4 runs (171 atoms): 640 to 1,909 s each on 16 vCPUs (AMD EPYC, Intel Xeon)."]}